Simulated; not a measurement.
{"material": "amorphous B₆₆H₂₁C₈N₅ at 2.464 g/cm³", "family": "covalent amorphous films", "design": {"base": "B", "second": "C", "second_percent": 8, "third": "N", "third_percent": 5, "fourth": "H", "fourth_percent": 21, "packing": 104}, "nominal_atomic_percent": {"B": 66.0, "C": 8.0, "H": 21.0, "N": 5.0}, "method": "One cell of this glass, which learned potentials quenched from the melt and DFT then relaxed. One cell's values scatter about the glass's. Springs hindered gas molecules from forming while it was hot, and where there is Si they also hinder any O from bonding to C or H. The density is an input. So fast a quench leaves far more dangling bonds than a real film has, and the composition may really crystallise or unmix. VASP then calculated the cells in r²SCAN+rVV10 at one k-point, without spin. A cell counts as relaxed if no force is over 0.15 eV/Å. A learned potential proposes how the ions follow a strain or a field, and directions in which it slides are pinned. That can leave one cell's modulus a fifth too high. The moduli are Voigt's averages, an upper bound. Neighbours are counted within 0.4 Å of the sum of their covalent radii but not across four-membered rings, and their means are over the atoms other than hydrogen. The mean bond length averages each kind of bond's median, and leaves out bonds to hydrogen. The formation energy is from the elements' crystals and molecules, whose runs had their own cutoff and k-meshes, with no correction. The electrons' responses are plain r²SCAN's. The spectrum is of independent electrons on a finer mesh, with the empty bands raised by HSE06's shift. The index is at 633 nm, from ε∞ in a finite field, with that spectrum's dispersion. A defect's absorption can pull a cell's index below √ε∞.", "check_against_measurements": {"summary": "Against measurements on deposited films, at their measured densities, this method's mean error, and its root-mean-square error in a change, were: Young's modulus 15% high and 31% (9 cases, and 4 with no value); index 31% high and 76% (10 cases, and 7 with no value); dielectric constant κ 4% low and 23% (13 cases, and 1 with no value). Over amorphous materials of all sorts, they were 1% high and 2% for 50 bond lengths, and 1% high and 13% for 53 coordination numbers. The index did no better than predicting no change. No formation energy or thermal conductivity was compared.", "properties": {"Young's modulus": {"bar": "missed, with an error in a change of 31%, against a bar of 22% and 143% for predicting no change", "least_change_taken_as_resolved": "37%"}, "dielectric constant κ": {"bar": "missed, with an error in a change of 23%, against a bar of 15% and 40% for predicting no change", "least_change_taken_as_resolved": "27%"}, "mean bond length": {"bar": "missed, with an error in a change of 2.7% among films, against a bar of 2% and 22% for predicting no change", "least_change_taken_as_resolved": "4%"}, "mean coordination number": {"bar": "missed, with an error in a change of 13% (15% among films), against a bar of 10% and 69% for predicting no change", "least_change_taken_as_resolved": "17%"}}, "failed": {"refractive index": "an error in a change of 76%, against a bar of 3.5% and 18% for predicting no change"}}, "atoms_in_the_cell": {"B": 76, "C": 9, "H": 24, "N": 6}, "density_g_per_cm3": 2.464, "youngs_modulus_gpa": 364.061, "mean_coordination": 5.549, "mean_bond_length_angstrom": 1.736, "formation_energy_ev_per_atom": 0.147, "pressure_gpa": 14.684, "bulk_modulus_gpa": 226.45, "shear_modulus_gpa": 147.746, "hse06_gap_between_levels_at_gamma_ev": 1.154, "failures": ["It gave no response to a field. The electrons didn't reach self-consistency."], "structure_from_the_learned_potential": {"cubic_cell_side_angstrom": 8.877, "positions_angstrom": {"B": [[4.644, 6.847, 7.038], [3.041, 7.504, 3.95], [1.794, 5.294, 8.348], [0.314, 7.988, 6.182], [0.483, 8.847, 8.399], [0.68, 3.846, 8.366], [5.484, 0.978, 4.413], [4.12, 6.926, 1.386], [5.222, 3.954, 3.42], [1.044, 4.086, 2.753], [0.852, 1.54, 6.249], [1.705, 0.19, 1.905], [4.97, 6.9, 3.083], [1.123, 6.576, 5.72], [8.291, 5.978, 1.062], [7.655, 6.022, 3.782], [5.893, 3.714, 4.991], [2.791, 1.512, 4.112], [3.862, 5.371, 6.767], [2.207, 5.572, 6.696], [1.222, 6.088, 2.079], [7.418, 4.019, 1.488], [8.098, 3.019, 0.094], [8.082, 2.361, 1.639], [6.734, 7.745, 0.048], [4.836, 1.713, 6.892], [3.949, 0.209, 3.676], [3.454, 4.703, 8.356], [2.01, 4.301, 4.047], [2.982, 3.152, 4.69], [7.122, 4.328, 6.108], [3.233, 8.251, 2.275], [7.022, 3.005, 7.572], [1.929, 3.243, 1.454], [4.648, 6.101, 5.447], [8.384, 3.472, 3.001], [1.701, 7.486, 2.82], [0.138, 5.693, 8.243], [5.733, 8.33, 3.745], [2.358, 2.585, 6.218], [6.237, 6.622, 7.67], [4.541, 5.248, 0.827], [4.119, 3.842, 2.119], [6.306, 8.549, 5.423], [8.54, 5.137, 2.586], [8.279, 5.531, 5.404], [7.698, 2.687, 4.465], [7.842, 4.617, 8.762], [6.592, 4.873, 7.664], [8.407, 1.225, 5.241], [1.43, 1.389, 3.059], [3.067, 1.18, 2.444], [2.813, 8.87, 5.004], [8.687, 3.909, 5.419], [1.277, 0.778, 4.6], [0.907, 3.326, 6.712], [2.536, 0.454, 6.578], [3.605, 4.702, 3.676], [8.171, 2.575, 6.288], [5.021, 5.387, 8.015], [6.16, 5.455, 3.249], [0.669, 8.723, 3.244], [5.957, 6.993, 5.99], [1.216, 4.833, 5.406], [0.673, 2.303, 0.67], [6.826, 7.231, 2.885], [5.747, 6.213, 1.693], [2.688, 5.818, 0.962], [8.65, 6.468, 6.795], [1.463, 7.855, 4.526], [6.472, 5.534, 5.012], [2.478, 4.732, 2.326], [7.576, 7.795, 6.898], [5.819, 4.449, 1.879], [4.23, 8.244, 0.47], [1.128, 6.554, 0.42]], "C": [[7.323, 1.029, 1.815], [1.204, 0.823, 0.548], [3.95, 6.243, 4.106], [7.869, 8.689, 5.476], [1.12, 0.143, 7.029], [3.369, 2.509, 1.613], [5.928, 1.023, 1.293], [0.688, 2.543, 2.342], [6.105, 2.43, 4.013]], "H": [[6.28, 2.389, 2.952], [3.329, 3.478, 5.85], [3.393, 8.773, 8.74], [1.27, 7.667, 8.859], [5.117, 3.084, 8.33], [2.156, 0.902, 0.05], [7.926, 8.024, 4.607], [5.12, 3.368, 5.802], [7.929, 0.267, 1.36], [4.437, 0.094, 5.937], [7.283, 0.734, 2.841], [3.883, 2.465, 4.252], [5.234, 0.889, 2.099], [3.364, 3.544, 8.344], [8.435, 8.458, 3.051], [8.269, 1.588, 4.021], [7.524, 0.692, 8.128], [3.076, 1.899, 8.055], [5.598, 0.452, 8.289], [4.529, 4.802, 5.868], [3.922, 7.739, 7.338], [2.218, 6.838, 6.542], [3.801, 2.239, 0.659], [5.68, 1.958, 0.829]], "N": [[5.637, 2.47, 7.716], [5.618, 8.818, 0.291], [7.842, 8.596, 8.201], [5.273, 0.713, 5.928], [7.069, 6.936, 1.317], [3.321, 1.669, 7.09]]}}, "structure_relaxed_by_dft": {"cubic_cell_side_angstrom": 8.877, "positions_angstrom": {"B": [[4.7, 6.812, 7.092], [3.029, 7.442, 4.015], [1.772, 5.276, 8.407], [0.34, 8.041, 6.137], [0.47, 0.01, 8.332], [0.727, 3.794, 8.488], [5.533, 0.985, 4.43], [4.08, 6.971, 1.32], [5.178, 3.937, 3.438], [1.018, 4.043, 2.746], [0.94, 1.569, 6.149], [1.702, 0.139, 1.897], [4.818, 7.054, 3.034], [1.136, 6.595, 5.791], [8.364, 6.069, 1.081], [7.628, 6.036, 3.832], [5.888, 3.673, 4.996], [2.861, 1.464, 4.03], [3.889, 5.383, 6.756], [2.235, 5.568, 6.759], [1.183, 6.07, 2.088], [7.348, 3.965, 1.484], [8.055, 3.086, 0.035], [8.041, 2.327, 1.563], [6.752, 7.728, 0.048], [4.821, 1.746, 6.895], [3.984, 0.117, 3.652], [3.399, 4.726, 8.295], [1.946, 4.218, 4.073], [3.026, 3.149, 4.663], [7.121, 4.235, 6.154], [3.229, 8.139, 2.322], [6.998, 2.965, 7.563], [1.865, 3.25, 1.361], [4.761, 6.093, 5.468], [8.325, 3.446, 2.941], [1.685, 7.44, 2.87], [0.13, 5.826, 8.277], [5.744, 8.327, 3.821], [2.346, 2.585, 6.232], [6.206, 6.532, 7.844], [4.437, 5.255, 0.875], [4.052, 3.85, 2.06], [6.352, 8.508, 5.526], [8.47, 5.107, 2.569], [8.295, 5.595, 5.425], [7.678, 2.682, 4.37], [7.868, 4.745, 8.83], [6.595, 4.87, 7.7], [8.396, 1.316, 5.238], [1.444, 1.366, 3.018], [3.082, 1.136, 2.38], [2.855, 8.867, 4.998], [8.752, 4.03, 5.659], [1.344, 0.781, 4.583], [1.036, 3.45, 6.807], [2.529, 0.556, 6.547], [3.571, 4.643, 3.685], [8.084, 2.654, 6.195], [4.942, 5.367, 8.053], [6.228, 5.422, 3.216], [0.68, 8.71, 3.258], [6.116, 6.899, 6.161], [1.272, 4.841, 5.466], [0.646, 2.26, 0.64], [6.759, 7.262, 2.89], [5.717, 6.253, 1.7], [2.652, 5.882, 0.98], [8.64, 6.553, 6.781], [1.463, 7.873, 4.557], [6.461, 5.386, 4.996], [2.456, 4.745, 2.325], [7.578, 7.873, 6.814], [5.75, 4.471, 1.871], [4.266, 8.179, 0.226], [1.17, 6.618, 0.43]], "C": [[7.287, 1.002, 1.752], [1.192, 0.783, 0.536], [4.008, 6.183, 4.113], [7.883, 8.773, 5.458], [1.124, 0.192, 6.994], [3.322, 2.498, 1.537], [5.883, 0.93, 1.246], [0.665, 2.514, 2.295], [6.072, 2.412, 3.979]], "H": [[6.206, 2.423, 2.906], [3.403, 3.409, 5.79], [3.387, 8.854, 8.722], [1.423, 7.675, 8.811], [5.118, 3.013, 8.426], [2.151, 0.88, 0.046], [7.942, 8.119, 4.585], [5.16, 3.268, 5.834], [7.911, 0.217, 1.364], [4.433, 0.127, 5.914], [7.213, 0.732, 2.793], [3.889, 2.364, 4.284], [5.238, 0.662, 2.06], [3.341, 3.574, 8.362], [8.428, 8.545, 3.102], [8.249, 1.577, 3.982], [7.517, 0.712, 8.161], [3.114, 1.915, 8.097], [5.696, 0.479, 8.2], [4.51, 4.796, 5.85], [4.029, 7.768, 7.422], [2.214, 6.841, 6.628], [3.756, 2.242, 0.578], [5.544, 1.886, 0.891]], "N": [[5.628, 2.447, 7.762], [5.632, 8.803, 0.177], [7.834, 8.61, 8.164], [5.291, 0.729, 5.941], [7.077, 7.002, 1.363], [3.336, 1.705, 7.124]]}}, "run_times": ["melt and quenches on learned NEPs in LAMMPS, and an anneal on PET-MAD-S 1.6, 6 runs (115 to 120 atoms): 7,646 to 8,098 s each on 4 vCPUs (AMD EPYC).", "r²SCAN+rVV10 relaxation in VASP, 6 runs (115 to 120 atoms): 381 to 2,119 s each on 16 vCPUs (AMD EPYC, Intel Xeon).", "r²SCAN response to a field in VASP, 3 runs (115 to 120 atoms): 812 to 1,172 s each on 16 vCPUs (AMD EPYC).", "r²SCAN+rVV10 force constants in VASP, with no result: 326 s on 16 vCPUs (AMD EPYC).", "r²SCAN+rVV10 elastic constants in VASP, 6 runs (115 to 120 atoms): 692 to 1,426 s each on 16 vCPUs (AMD EPYC, Intel Xeon).", "HSE06 levels in VASP, 4 runs (115 to 120 atoms): 47 to 66 s each on 16 vCPUs (AMD EPYC, Intel Xeon).", "r²SCAN optical spectrum in VASP, 4 runs (115 to 120 atoms): 139 to 281 s each on 16 vCPUs (AMD EPYC, Intel Xeon).", "r²SCAN+rVV10 force constants in VASP, 2 runs (117 to 120 atoms): 461 to 681 s each on 16 vCPUs (AMD EPYC).", "r²SCAN response to a field in VASP, with no result: 2,628 s on 16 vCPUs (AMD EPYC)."]}